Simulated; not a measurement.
{"formula": "LiMg2InSe4", "space_group": "Pmn2_1", "property": "point defect", "of": {"defect": "Mg on In's site"}, "method": {"name": "HSE06 supercell at one k-point, with the atoms held where r²SCAN+rVV10 left them after a search in PBEsol, and corrected for its size", "program": "VASP 6.6.1, with our DFT code for the band gap and the permittivities, and pydefect 0.10.1 for the correction", "known_error": "This sort of defect wasn't checked systematically, but donors' levels deeper than 0.1 eV were 0.3 eV from measured ones on average, and anion vacancies' 0.5 eV; it binds localised holes less deeply than our study in r²SCAN, by up to 2 eV in the widest gaps."}, "notes": ["Charges from +1 to −1 were calculated, in a supercell of 48 atoms whose images lie 9.9 Å apart. There, at one mean-value k-point, away from Γ, VASP relaxed eleven defect structures with PBEsol, and then, with r²SCAN+rVV10, the best at each charge that the defect held. A relaxation stops, often at its first step in the second functional, once it is predicted to gain under 4 meV more in the first or 8 meV in the second, and that gain is counted. One that runs out of steps may have up to 50 meV left. The size correction (after Kumagai and Oba) uses a static permittivity of 7.0 to 7.6 by axis.", "This Mg has no valence electron left to give once the defect's charge is −1, so at +1 the further holes are on the host's atoms. Only the nearest neighbours are listed, so longer bonds may be left out.", "The remaining notes are on the crystal's structure and ground state.", "The gap in r²SCAN+rVV10 is typically 20 to 30% too narrow, by our tests."], "caution": "Some of these results are doubtful; see the notes after them.", "values": {"host_band_gap_eV": 3.11, "stable_charges": null, "transition_levels": [{"charges": "+1/-1", "above_valence_band_eV": null, "below_conduction_band_eV": null}]}, "structure": {"cell": {"a": 8.431, "b": 7.248, "c": 6.813}, "sites": [["Li", "2a", 0, 0.1624, 0], ["Mg", "4b", 0.2486, 0.3324, 0.4988], ["In", "2a", 0, 0.8309, 0.4977], ["Se", "2a", 0, 0.1668, 0.6269], ["Se", "2a", 0, 0.8313, 0.1171], ["Se", "4b", 0.246, 0.3326, 0.1211]], "relaxed_in": "r²SCAN+rVV10", "starting_structure": "a calculated one from the Alexandria database"}, "ground_state": {"method": "r²SCAN+rVV10", "program": "our DFT code", "energy_above_hull_meV_per_atom": 13, "magnetic_order": "none"}, "notes_on_the_results": {"notes": ["VASP then ran HSE06 on three of the defect's structures and on the perfect cell, with the atoms held. Those are the states that were stable in r²SCAN or might become so, and the hybrid hasn't tested any other charge. The valence-band top is the perfect cell's highest level, moved by r²SCAN's step from its k-point to the true top, and the gap of 3.1 eV is HSE06's by our DFT code.", "As the Fermi level rises through the gap, the defect's charge seems to go from +1 to −1. (+1/−1) isn't settled: at a charge of 0, the study in r²SCAN, with self-interaction taken out, traps its hole, and the hybrid binds it less than that study does, and by under 0.6 eV if at all, on a structure from that study. Whatever that state's energy, the charges +1 and −1 cross 0.43 eV above the valence-band top and 2.67 eV below the conduction-band bottom, so the acceptor level is at least that deep. The charge of +1 may not be stable at all, since the state at a charge of 0 may lie lower.", "Counting from the valence-band top, the study from r²SCAN+rVV10's energies, in the same gap, has (0/−1) at 0.82 eV. That study's energy at a charge of 0 isn't plain r²SCAN's, whose self-interaction tends to spread a carrier. The trapped hole's energy is taken from its orbital, as calculated in the same structure without that carrier.", "At a charge of −1, it has 4 Se at 2.55 Å, where In had 4 Se at 2.59 Å. At a charge of +1, it has 4 Se at 2.46 to 2.60 Å, where In had 4 Se at 2.59 Å, and lies 0.5 Å off the site, and 2 Se atoms have moved 0.9 to 1.0 Å off their sites, and two Se have formed a bond of 2.43 Å.", "With self-interaction taken out, the study in r²SCAN traps a hole 0.82 eV from the valence-band top, at a charge of 0. Methods can differ by half an eV or more on such a carrier, even on one structure.", "These further numbers aren't settled. A state at a charge of 0 isn't counted, since a carrier is bound less than in r²SCAN with its self-interaction taken out. If it is counted, then by HSE06's own states, at +1, 0 and −1, the metastable (0/−1) lies 0.38 eV above the valence-band top.", "No starting structure put a second hole into the first one's distortion, so a state with two may lie lower than any here, which would deepen its level or add one.", "HSE06 often makes so wide a gap too narrow, by a few tenths of an eV or, in the widest, by over 2 eV, so levels may lie further from one edge or both than is given, and one just inside the true gap may be missed."]}, "run_times": {"this_property": ["Our DFT code, r²SCAN single point, 2 runs (16 atoms): 16 s (24 k-points) and 33 s (96 k-points) on 4 vCPUs (Intel Xeon).", "Our DFT code, r²SCAN single point with band energies (16 atoms, 24 k-points, bands at 54 k-points): 28 s on 16 vCPUs (Intel Xeon).", "Our DFT code, r²SCAN single point with band energies, 2 runs (16 atoms, bands at 4 k-points): 20 s (24 k-points) and 26 s (54 k-points) on 4 vCPUs (Intel Xeon).", "Our DFT code, HSE06 single point with band energies (16 atoms, 36 k-points, bands at 2 k-points): 3.5 min on 16 vCPUs (Intel Xeon).", "Our DFT code, r²SCAN DFPT Γ-point phonons, permittivity and Born charges with their ground state (16 atoms, 36 k-points, further k-points of its own for the field's response): 2.1 min on 16 vCPUs (Intel Xeon).", "pydefect, finite-size charge corrections, 16 runs: 2 to 3 s each on 4 vCPUs (AMD EPYC), summing to 40 s.", "Its runs, timed or not, include those on the perfect crystal, and the semilocal search for the defect's structures."]}}